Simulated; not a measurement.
{"formula": "C14H10N2O9Zn", "space_group": "C2/c", "property": "spin–orbit splittings at the band edges", "method": {"name": "r²SCAN with spin–orbit coupling", "program": "dft", "known_error": "In our tests on 11 semiconductors with no atom heavier than tellurium, r²SCAN's split-off energies were typically 5% under the measured ones (in Carrier and Wei, arXiv:cond-mat/0403409), while its gaps are usually too narrow, and its spin splittings have had only one test against measurement (Sakano et al., arXiv:1205.3005)."}, "notes": ["The bands, and so the gap, were made self-consistent with spin–orbit coupling, with no atom moved.", "The crystal has an inversion, which with time reversal keeps every level twofold, so no band's spins are split.", "Coordinates of k are in the reciprocal axes of the conventional cell.", "The remaining notes are on the crystal's structure and ground state.", "In a crystal of molecules, the gap in r²SCAN+rVV10 was typically 35 to 45% narrower than by G₀W₀ in our tests."], "structure": {"cell": {"a": 17.948, "b": 6.897, "c": 12.433, "beta": 112.9}, "sites": [["N", "8f", 0.099, 0.1941, 0.3545], ["H", "8f", 0.0059, 0.2989, 0.6876], ["H", "8f", 0.0961, 0.3827, 0.0656], ["H", "8f", 0.1611, 0.0213, 0.6268], ["H", "8f", 0.16, 0.188, 0.2445], ["H", "8f", 0.2213, 0.4187, 0.9202], ["Zn", "4e", 0, 0.3423, 0.25], ["C", "8f", 0.0288, 0.2203, 0.4858], ["C", "8f", 0.0994, 0.1489, 0.4599], ["C", "8f", 0.1626, 0.049, 0.5423], ["C", "8f", 0.1615, 0.1427, 0.3286], ["C", "8f", 0.2027, 0.4992, 0.1257], ["C", "8f", 0.2275, 0.0419, 0.4071], ["C", "8f", 0.2277, -0.0065, 0.5157], ["O", "4e", 0, 0.6231, 0.25], ["O", "8f", 0.0275, 0.184, 0.5823], ["O", "8f", 0.0244, 0.317, 0.0967], ["O", "8f", 0.1427, 0.4133, 0.0409], ["O", "8f", 0.2021, 0.4573, 0.7204]], "relaxed_in": "r²SCAN+rVV10", "starting_structure": "a measured one from the Crystallography Open Database"}, "values": {"r²SCAN_gap_without_the_coupling_eV": 3.15, "r²SCAN_gap_with_the_coupling_eV": 3.15, "valence_top_at": "near k = (0.08, 0.25, −0.08)", "conduction_bottom_at": "Γ", "valence_spin_splitting_meV": 0, "valence_spin_splitting_coefficient_α_eV_Å": 0, "conduction_spin_splitting_meV": 0, "conduction_spin_splitting_coefficient_α_eV_Å": 0}, "ground_state": {"method": "r²SCAN+rVV10", "program": "dft", "energy_above_hull_meV_per_atom": 180, "magnetic_order": "none"}, "notes_on_the_results": {"notes": ["Without the coupling, neither edge is a threefold level that lies clear of the other bands, so no split-off energy is given.", "The remaining notes are on the crystal's structure and ground state.", "Its volume ends 6% smaller than in the measured structure from which it began. The calculation leaves out thermal and zero-point expansion."]}, "run_times": {"this_property": ["r²SCAN single point, 2 runs (72 atoms): 18 s (16 k-points) and 20 s (72 k-points) on 16 vCPUs (Intel Xeon).", "r²SCAN single point with band energies, 3 runs (72 atoms, 16 k-points): from 16 s (bands at 14 k-points) to 35 s (bands at 51 k-points) on 16 vCPUs (Intel Xeon), summing to 67 s.", "r²SCAN+SOC single point with band energies (72 atoms, 16 k-points, with a search for the band edges over many further k-points): 41 s on 16 vCPUs (Intel Xeon).", "Together these used 39 vCPU-minutes."]}}